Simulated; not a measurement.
{"series": "Fe vacancy at the dislocations of Fe", "what_changes": "the dislocation", "about": "These values are gathered from the members' own records, and the series may have further members that aren't given here. A pair of members is compared in the methods that have both. The methods disagree on it if two put it in opposite orders, each by more than any stated margin, and it's otherwise too close to tell if one is within that margin. Signs are counted likewise. A percentage is null where the mean size is within the margin. Agreement between methods doesn't show that they're right.", "quantities": [{"quantity": "the binding energy at the best place found, in eV (positive for attraction)", "methods_and_checks": ["Plane-wave PAW DFT, on periodic arrays of dislocations 1 to 4 nm apart. PBEsol relaxed the structures, or RPBE those of Fe, Co and Ni, and the other methods are single points. This kind of calculation narrowly missed its check against measurements. r²SCAN gave 9 of 13 bindings within a factor of 1.5 (median error 18%), while H in Al, N in Fe, O in Ta and Ag in Al were 36 to 70% too weak. Differences between like cases had 13 of 16 signs right, but a median error of 53%, where 50% was allowed. That covers only the hosts Al, Fe, Ni, Cu, Ag, Ta and W."], "members": [{"member": "1/2⟨111⟩ edge dislocation", "note": "Its record lists doubts.", "RPBE": 1.17, "r²SCAN": 1.02}, {"member": "1/2⟨111⟩ screw dislocation", "note": "Its record lists doubts.", "RPBE": 0.44, "r²SCAN": 0.33}], "agreement": {"margin": 0.03, "r²SCAN against RPBE": {"on_each_member's_sign": {"agree": 2, "disagree": 0}, "on_each_pair's_order": {"agree": 1, "disagree": 0}, "mean_difference": -0.13, "mean_absolute_difference_as_percent_of_the_mean_size": 16.1, "mean_absolute_difference_in_changes_between_members_as_percent_of_their_mean_size": 5.5}}}]}